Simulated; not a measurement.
{"formula": "Ba10Bi3Sb3", "space_group": "P-62m", "property": "effective masses", "method": {"name": "r²SCAN+rVV10 without spin–orbit coupling or phonons, as the bare bands' conductivity masses, averaged over each edge's carriers at 300 K", "program": "The DFT code and BoltzTraP2 26.3.1", "known_error": "We have no test on magnets, whose masses depend strongly on the functional."}, "notes": ["A carrier's mass is the harmonic mean over directions.", "The distance to the next band is the least at one k-point, among the states within 0.1 eV of the edge.", "The masses are averaged over magnetic domains.", "Spin–orbit coupling on its heavy atoms can change the masses markedly.", "The moments are held in their order, which a real crystal may have lost at 300 K. Another order, even of nearly the same energy, can halve or double a heavy mass.", "The remaining notes are on the crystal's structure and ground state.", "Without spin–orbit coupling, the gap in r²SCAN+rVV10 of a compound of Pb, Bi or Po can be far wider than the real one, as it is in PbTe and Bi₂Te₃.", "r²SCAN+rVV10 can choose the wrong magnetic order, or give one to a crystal that really has none."], "caution": "The crystal's structure or ground state is in some doubt; see the notes after the results.", "structure": {"cell": {"a": 10.123, "c": 7.8}, "sites": [["Ba", "3f", 0.2557, 0, 0], ["Ba", "3g", 0.7446, 0, 0.5], ["Ba", "4h", "1/3", "2/3", 0.2532], ["Bi", "3f", 0.6092, 0, 0], ["Sb", "3g", 0.3906, 0, 0.5]], "relaxed_in": "r²SCAN+rVV10", "starting_structure": "a calculated one from the Alexandria database"}, "values": {"electron_mass_mₑ": 0.65, "electron_masses_by_direction_mₑ": {"in the ab plane": 1.0, "along c": 0.38}, "electron_density_of_states_mass_mₑ": 1.1, "effective_density_of_conduction_states_at_300_K_per_cm3": 2.8e+19, "distance_to_the_next_conduction_band_of_its_spin_eV": 0.0, "hole_mass_mₑ": 2.7, "hole_masses_by_direction_mₑ": {"in the ab plane": 1.9, "along c": 11}, "hole_density_of_states_mass_mₑ": 4.8, "effective_density_of_valence_states_at_300_K_per_cm3": 2.6e+20, "distance_to_the_next_valence_band_of_its_spin_eV": 0.0}, "ground_state": {"method": "r²SCAN+rVV10", "program": "dft", "energy_above_hull_meV_per_atom": 0, "magnetic_order": "antiferromagnetic"}, "notes_on_the_results": {"notes": ["The magnetic cell is twice as large as the crystal's primitive cell. That folds the bands, so the next band can be the same one, brought from another wavevector.", "The remaining notes are on the crystal's structure and ground state.", "Each spin is spread over several atoms or lies between them. The spin density's absolute value adds up to 1.76 μB per formula unit, and the moments within atomic spheres, without their signs, to 0.19. The state that counts as parallel spins has a net moment of 2.00 μB per formula unit.", "The ground state's band edges weren't searched for again with spin–orbit coupling, so its gap with that may be too wide."]}, "run_times": {"this_property": ["r²SCAN+rVV10 single point with band energies, 6 runs (32 atoms, 48 k-points, spin-polarised): from 4.1 min (bands at 12 k-points) to 27 min (bands at 320 k-points) on 16 vCPUs (Intel Xeon), summing to 76 min.", "BoltzTraP2, band interpolation and Boltzmann transport (32 atoms, 18 bands, 453 irreducible k-points): 11 s on 4 vCPUs (AMD EPYC).", "Together these used 20 vCPU-hours."]}}